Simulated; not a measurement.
{"formula": "RbYbBr3", "space_group": "Pnma", "property": "refractive index and optical absorption", "method": {"name": "r²SCAN+rVV10 by independent particles, moved to HSE06's gap, without excitons, local fields, phonons or spin–orbit coupling", "program": "dft", "known_error": "We have no test on compounds of ytterbium, and in our tests on 54 other crystals with direct gaps over 1.2 eV, it missed the refractive index measured below the gap by 3% on average."}, "notes": ["The onsets share the error of HSE06's gap. In our tests on two compounds of divalent ytterbium, HSE06's gap without spin–orbit coupling was 0.3 and 0.85 eV narrower than the measured one.", "HSE06 puts ytterbium's filled 4f levels too high, so a gap that starts from them is too narrow, and far too narrow with the coupling.", "The remaining notes are on the crystal's structure and ground state.", "r²SCAN binds trivalent Yb too weakly, by about 0.6 eV for each Yb atom beyond its usual error, and divalent YbCl₂ by 0.4, in our tests against measurement.", "r²SCAN puts ytterbium's filled 4f states too high, so the real gap may be much wider than r²SCAN's.", "With spin–orbit coupling a gap in r²SCAN+rVV10 is usually too narrow, so it needn't be nearer the real one than the gap without."], "caution": "Some of these results are doubtful; see the notes after them.", "structure": {"cell": {"a": 8.016, "b": 11.112, "c": 7.632}, "sites": [["Rb", "4c", 0.0715, 0.25, 0.4767], ["Yb", "4a", 0, 0, 0], ["Br", "4c", 0.4871, 0.25, 0.5842], ["Br", "8d", 0.198, 0.5422, 0.6931]], "relaxed_in": "r²SCAN+rVV10", "starting_structure": "a calculated one from the Materials Project"}, "values": {"refractive_index_at_long_wavelengths": 1.73, "electronic_permittivity": 3.0, "refractive_index_at_589_nm": 1.77, "birefringence_at_long_wavelengths": 0.007, "birefringence_at_589_nm": 0.008, "abbe_number": 24, "onset_of_direct_absorption_at_1_per_μm_eV": 3.81, "onset_above_band_gap_eV": 0.75, "onset_of_direct_absorption_at_10_per_μm_eV": 3.99, "direct_absorption_at_589_nm_per_μm": 0, "efficiency_of_an_ideal_solar_cell_0.5_μm_thick_by_direct_absorption_percent": 1.7}, "ground_state": {"method": "r²SCAN+rVV10", "program": "dft", "energy_above_hull_meV_per_atom": 9, "magnetic_order": "none"}, "notes_on_the_results": {"notes": ["The shift to HSE06's gap, of 2.20 eV, is probably set by d or f levels. It would then be false for the other transitions, and this spectrum far from the real one.", "Every transition is moved up by 2.20 eV, which makes the least direct gap 3.06 eV, as in HSE06. That is also its band gap.", "The transition across r²SCAN+rVV10's least direct gap, at Γ, is weak: its Kane energy 2|p|²/m is 0.09 eV, as a mean over polarisations (0.10 along a, 0.09 along b and 0.07 along c). That is summed over the 5 transitions within about 0.03 eV of the lowest. No transition at that point up to 3.0 eV higher has a mean Kane energy of 1 eV.", "Direct absorption that is under 1 per μm, but can still matter in a thick piece, begins at the least direct gap of 3.06 eV.", "Some polarisation reaches 1 per μm at 3.74 eV, and at 3.83 eV all of them do, a spread of 0.08 eV. By axis, it is first reached at 3.74 eV along a, 3.81 eV along b and 3.83 eV along c.", "Up to 10 eV, the mean ε₂, smoothed, has peaks of 1.5 at 4.4 eV and 5.0 at 9.2 eV.", "Sunlight (AM1.5G) offers 1.6 mA/cm² above the band gap of 3.06 eV, of which a film 500 nm thick on a mirror, with no reflection at its front, absorbs 0.7. With only the radiative loss of a perfect absorber with that gap, a film's efficiency would be 1.7%. That is as uncertain as the absorption near the edge.", "The shift exceeds the gap that it corrects, so the strength of the absorption near the edge is uncertain. r²SCAN+rVV10 misplaces the f levels of Yb, so the transitions from or to them are unreliable.", "Spin–orbit coupling, which is left out, narrows the least direct gap by 0.64 eV, and may move the onsets by as much. The Abbe number would be lower, with the edge so near to blue light. A solar cell's efficiency could be far from this one.", "The remaining notes are on the crystal's structure and ground state.", "The crystal lies 9 meV per atom above another structure of this formula, one from Alexandria in space group Cmcm."]}, "run_times": {"this_property": ["HSE06 single point with band energies (20 atoms, 24 k-points, bands at 5 k-points): 4.6 min on 32 vCPUs (AMD EPYC).", "r²SCAN+rVV10 single point with independent-particle optics, 2 runs (20 atoms, 72 k-points): 37 s (1 k-point for the optics, 53 empty bands) and 13 min (136 empty bands) on 16 vCPUs (AMD EPYC).", "Together these used 6.0 vCPU-hours."]}}